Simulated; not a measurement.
{"formula": "Tb(SeO3)Cl", "space_group": "Pnma", "property": "dielectric response", "method": {"name": "r²SCAN perturbation theory, at 0 K", "program": "our DFT code", "known_error": "In our tests against measurements, in r²SCAN, electronic permittivities of main-group and closed-shell compounds were typically 4% too high (65 crystals), and static ones under 20 were 4% off (85, mostly measured at room temperature); in oxides with 4f in the core, three electronic ones were within 7% and four static ones under 30 were 1 to 22% off."}, "notes": ["The indices and the reflectance, at normal incidence, hold well below the gap and above the vibrations, and the polarisability is by Clausius and Mossotti's relation. A single permittivity is a mean over directions, and the single index and the reflectance follow from the mean electronic permittivity. The principal indices are listed lowest first, and the birefringence is their spread.", "Tensors have x along a and y in the plane of a and b, and a Born tensor is that of the atom at its site's listed position, with a row for each direction of the field. An element's sites are numbered in the structure's order.", "The listed frequencies are harmonic, at Γ and transverse, with each degenerate set given once. Stability away from Γ wasn't calculated.", "The remaining notes are on the crystal's structure and ground state.", "Tb is calculated as trivalent, with its 4f electrons held in the core, so their moment and levels are left out. Its PAW file is pslibrary's, regenerated with an added f projector that was set by agreement with VASP.", "Tb's filled 4f level can really lie above the anions' bands, and narrow the gap greatly.", "The gap in r²SCAN is usually too narrow, unless a real 4f level lies inside it."], "structure": {"cell": {"a": 7.308, "b": 6.977, "c": 8.832}, "sites": [["Tb", "4c", 0.1046, 0.25, 0.0385], ["Se", "4c", 0.2117, 0.25, 0.6319], ["Cl", "4c", 0.4376, 0.25, 0.1841], ["O", "4c", 0.2507, 0.25, 0.8185], ["O", "8d", 0.1413, 0.5736, 0.069]], "relaxed_in": "r²SCAN", "starting_structure": "a calculated one from the Materials Project"}, "values": {"static_permittivity": 8.37, "electronic_permittivity": 3.19, "ionic_permittivity": 5.19, "refractive_index": 1.79, "principal_refractive_indices": [1.736, 1.781, 1.837], "birefringence": 0.101, "reflectance_below_the_gap": 0.079, "electronic_polarisability_Å3_per_formula_unit": 11.3, "static_permittivity_tensor": [[7.63, 0, 0], [0, 8.59, 0], [0, 0, 8.9]], "electronic_permittivity_tensor": [[3.02, 0, 0], [0, 3.17, 0], [0, 0, 3.38]], "born_charges_e": [{"site": "Tb", "mean": 4.13, "tensor": [[3.82, 0, -0.24], [0, 4.18, 0], [-0.04, 0, 4.41]]}, {"site": "Se", "mean": 2.88, "tensor": [[2.22, 0, -0.78], [0, 2.98, 0], [-0.59, 0, 3.43]]}, {"site": "Cl", "mean": -1.28, "tensor": [[-1.48, 0, -0.58], [0, -0.78, 0], [-0.61, 0, -1.59]]}, {"site": "O1", "mean": -1.86, "tensor": [[-1.11, 0, 1.02], [0, -0.8, 0], [0.14, 0, -3.68]]}, {"site": "O2", "mean": -1.93, "tensor": [[-1.73, -0.24, -0.39], [-0.79, -2.79, -0.33], [-0.84, -0.53, -1.28]]}], "infrared_active_frequencies_cm-1": [65, 67, 81, 97, 106, 107, 139, 154, 158, 203, 211, 215, 226, 238, 252, 303, 340, 431, 436, 514, 527, 652, 731, 781, 859, 870], "permittivity_that_each_adds": [0.28, 0.05, 0.62, 0.81, 0.03, 0.04, 0.1, 0.01, 0.31, 0.38, 0.43, 0.67, 0.01, 0.2, 0.01, 0.2, 0.07, 0.12, 0.01, 0.12, 0.03, 0.36, 0.22, 0.04, 0.0, 0.06], "other_optical_frequencies_cm-1": [40, 58, 62, 70, 71, 79, 85, 93, 97, 103, 106, 109, 119, 132, 142, 143, 149, 178, 179, 185, 193, 198, 229, 232, 232, 246, 285, 296, 300, 332, 346, 348, 420, 439, 494, 513, 652, 701, 704, 761, 830, 873, 876], "highest_polar_longitudinal_frequency_cm-1": 908}, "ground_state": {"method": "r²SCAN", "program": "our DFT code", "energy_above_hull_meV_per_atom": 0, "magnetic_order_without_4f_moments": "none"}, "notes_on_the_results": {"notes": ["Of the 5.19 that the ions add to the mean permittivity, 0.81 comes from the vibration at 97 cm⁻¹ (kinetic energy 49% O and 39% Cl), 0.67 from that at 215 cm⁻¹ (34% Tb, 28% Cl, 24% Se and 14% O) and 0.62 from that at 81 cm⁻¹ (39% Se, 26% Tb, 22% Cl and 13% O). The lowest vibration that adds 0.1 or more is at 65 cm⁻¹ (51% Tb, 22% Se, 16% O and 11% Cl), and adds 0.28. The polar vibrations' mean frequency, weighted by what each adds and taken over inverse squares, is 126 cm⁻¹.", "The lowest optical vibration's kinetic energy is 46% Tb, 36% Se and 14% O, and the highest one's 89% O and 11% Se.", "The structure's symmetry forbids piezoelectricity."]}, "run_times": {"this_property": ["Our DFT code, r²SCAN DFPT Γ-point phonons, permittivity and Born charges with their ground state (24 atoms, 24 k-points, 96-point k-mesh for the field's response in a reduced basis): 13 min on 16 vCPUs (AMD EPYC)."]}}